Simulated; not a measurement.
{"material": "amorphous Si₀.₉Sc₀.₁O₁.₉₅ on GaN", "family": "amorphous insulators on GaN and silicon carbide", "design": {"channel": "GaN", "host": "Si", "guest": "Sc", "share": 0.1, "nitrogen": 0}, "what": "one cell of amorphous Si₀.₉Sc₀.₁O₁.₉₅", "formula": "Sc4O76Si35", "method": "Quenched from the melt with the learned potential PET-MAD, which also gave the vibrations, and relaxed with its cell in r²SCAN (our DFT code). The gap with vibrations is from one snapshot, so its difference from the gap at rest is noisy. A gap is at Γ. It passes over one filled level for every 20 anions, and up to as many empty ones that are spread over fewer than ten atoms. The optical permittivity is from r²SCAN in VASP.", "check_against_measurements": {"summary": "Barriers for holes were compared with 18 photoemission values from three groups, mostly of simple oxides on GaN. A change of insulator within one group's values was 0.63 eV off, against 1.03 eV for predicting no change, but among the metal oxides alone it was hardly better than predicting no change. Barriers for electrons failed the same check (1.6 eV off, no better than no change), and oxynitrides, the interface's own dipole and the other properties are unchecked.", "properties": {"barrier for holes": {"bar": "missed, with an error in a change of 0.63 eV, where 0.5 was allowed and predicting no change gives 1.03", "least_change_taken_as_resolved": "0.65 eV"}}, "failed": {"barrier for electrons": "an error in a change of 1.63 eV, against a bar of 0.50 and 1.60 for predicting no change"}}, "known_limit": "Against 12 measured cases on GaN and SiC, ten of this method's conduction edges were within about 0.8 eV, as often high as low. MgO's was about 3 eV too low, and that of an oxide of Al and Ti 1.5 eV too high. So a change in the barrier for electrons between insulators was no better than predicting none.", "caveats": ["By our own rule, a cell is partly crystallised if its cations' strongest Bragg peak is over half a perfect crystal's. Glassy ones have 0.15 to 0.4 of it, and some lie between.", "The hybrid's gaps of these glasses can miss those of real films by about 2 eV either way. Silica's is 9.9 eV against a measured 8.9 (Afanas'ev and Stesmans, 2000), and MgO's barriers on GaN are 2.3 eV for holes and 0.1 for electrons, against a measured 1.2 and 2.8 (Supardan and colleagues, 2019)."], "quench_ps": 13.8, "partly_crystallised": false, "density_g_cm3": 2.404, "optical_permittivity_zz": 2.285, "gap_ev": {"r2scan": 5.609, "hse06": 7.21, "dielectric_dependent_pbe0": 9.474, "dielectric_dependent_pbe0_with_vibrations": 9.824}, "cations": {"Sc": {"anions_around": 4.5, "median_bond_angstrom": 1.983}, "Si": {"anions_around": 4.0, "median_bond_angstrom": 1.616}}, "largest_force_left_ev_angstrom": 0.022, "structure_from_learned_potential": {"lattice_angstrom": [[11.846, 0.0, 0.0], [0.0, 11.846, 0.0], [0.0, 0.0, 11.846]], "sites_fractional": [["O", 0.7389, 0.3072, 0.6218], ["Si", 0.1882, 0.8182, 0.9236], ["Si", 0.4345, 0.1342, 0.7376], ["O", 0.184, 0.8701, 0.2462], ["O", 0.8961, 0.722, 0.883], ["O", 0.5234, 0.4237, 0.52], ["O", 0.5848, 0.831, 0.3427], ["Si", 0.7368, 0.4052, 0.2955], ["O", 0.244, 0.6597, 0.4247], ["O", 0.2943, 0.0321, 0.3602], ["O", 0.7866, 0.8838, 0.6483], ["O", 0.1215, 0.0961, 0.5439], ["O", 0.4102, 0.5429, 0.0733], ["O", 0.66, 0.699, 0.6659], ["O", 0.4222, 0.7649, 0.0501], ["Si", 0.4519, 0.3136, 0.5569], ["O", 0.1784, 0.2527, 0.9857], ["O", 0.9228, 0.9407, 0.9479], ["O", 0.0734, 0.6758, 0.7286], ["O", 0.9395, 0.0143, 0.7369], ["Si", 0.0951, 0.158, 0.2308], ["Si", 0.0104, 0.1153, 0.4725], ["Si", 0.5281, 0.501, 0.4058], ["O", 0.6405, 0.1752, 0.4693], ["Si", 0.9602, 0.6344, 0.7946], ["O", 0.6051, 0.4374, 0.3134], ["Si", 0.802, 0.9555, 0.0067], ["Si", 0.7379, 0.5892, 0.6776], ["Si", 0.0934, 0.4134, 0.2597], ["O", 0.8643, 0.629, 0.0824], ["O", 0.3237, 0.6717, 0.2244], ["O", 0.6949, 0.6354, 0.9469], ["O", 0.1403, 0.2838, 0.2643], ["O", 0.9231, 0.4313, 0.5753], ["O", 0.3515, 0.3755, 0.9484], ["Sc", 0.9357, 0.4503, 0.0031], ["O", 0.5054, 0.9512, 0.9755], ["O", 0.1873, 0.8665, 0.5122], ["O", 0.3705, 0.0692, 0.6423], ["Si", 0.6594, 0.8345, 0.6663], ["O", 0.7218, 0.3033, 0.2017], ["Si", 0.7944, 0.4037, 0.5426], ["O", 0.1281, 0.7615, 0.0316], ["O", 0.2853, 0.9094, 0.9596], ["Sc", 0.8034, 0.208, 0.065], ["O", 0.5998, 0.8695, 0.784], ["O", 0.1045, 0.8893, 0.8394], ["O", 0.5811, 0.6264, 0.4141], ["Si", 0.5909, 0.2535, 0.1562], ["Si", 0.5158, 0.8854, 0.4472], ["Si", 0.4551, 0.4273, 0.0186], ["Sc", 0.2589, 0.0159, 0.5194], ["O", 0.6973, 0.5028, 0.7753], ["O", 0.3989, 0.5062, 0.3619], ["O", 0.0301, 0.4322, 0.3803], ["Si", 0.2101, 0.6601, 0.7334], ["O", 0.3746, 0.9556, 0.1598], ["Si", 0.2923, 0.5813, 0.3254], ["Si", 0.8054, 0.7074, 0.9843], ["O", 0.0268, 0.1008, 0.3353], ["O", 0.2421, 0.5274, 0.7227], ["O", 0.5034, 0.0167, 0.4142], ["O", 0.7145, 0.0035, 0.912], ["O", 0.9795, 0.6772, 0.2592], ["O", 0.586, 0.881, 0.5626], ["Si", 0.6674, 0.1951, 0.6013], ["Si", 0.682, 0.5016, 0.9116], ["O", 0.0228, 0.4361, 0.1474], ["O", 0.7846, 0.3607, 0.4136], ["O", 0.1389, 0.3921, 0.5725], ["O", 0.0115, 0.1718, 0.1206], ["O", 0.9413, 0.2781, 0.9623], ["Si", 0.5886, 0.9743, 0.8708], ["O", 0.6387, 0.1931, 0.0467], ["Si", 0.5275, 0.1473, 0.3936], ["O", 0.5493, 0.6616, 0.1993], ["Si", 0.2257, 0.4021, 0.6756], ["O", 0.77, 0.4246, 0.9807], ["O", 0.7533, 0.7039, 0.2749], ["Si", 0.8446, 0.0075, 0.6395], ["O", 0.9028, 0.0402, 0.5198], ["O", 0.7277, 0.5206, 0.5595], ["O", 0.4315, 0.2307, 0.4505], ["O", 0.9783, 0.2468, 0.4908], ["O", 0.2489, 0.7181, 0.8503], ["Si", 0.3964, 0.8989, 0.0377], ["O", 0.1936, 0.0822, 0.1769], ["O", 0.1933, 0.3278, 0.7845], ["Si", 0.4297, 0.6613, 0.1343], ["O", 0.196, 0.5072, 0.2652], ["Si", 0.2629, 0.981, 0.2401], ["O", 0.3969, 0.8217, 0.4679], ["O", 0.5293, 0.2312, 0.6517], ["O", 0.357, 0.1931, 0.8327], ["O", 0.5452, 0.1807, 0.2631], ["O", 0.5557, 0.4557, 0.9327], ["Si", 0.6211, 0.7057, 0.307], ["Si", 0.2702, 0.2845, 0.8889], ["Si", 0.2749, 0.7668, 0.508], ["Si", 0.0233, 0.3737, 0.503], ["O", 0.0617, 0.0986, 0.9003], ["Sc", 0.1263, 0.732, 0.1923], ["O", 0.7344, 0.0931, 0.6589], ["O", 0.3443, 0.3494, 0.6273], ["O", 0.8183, 0.5019, 0.2501], ["O", 0.5401, 0.0801, 0.8005], ["O", 0.8111, 0.0494, 0.1025], ["O", 0.7656, 0.8262, 0.039], ["Si", 0.8591, 0.6316, 0.2228], ["Si", 0.0071, 0.9835, 0.8519], ["O", 0.4971, 0.3463, 0.1216], ["O", 0.8676, 0.6229, 0.6951], ["Si", 0.0517, 0.1998, 0.9897], ["O", 0.285, 0.7146, 0.6335], ["O", 0.9874, 0.5237, 0.8676]]}, "structure_after_r2scan": {"lattice_angstrom": [[11.725, -0.136, 0.189], [-0.136, 12.076, 0.038], [0.189, 0.038, 11.61]], "sites_fractional": [["O", 0.7318, 0.3111, 0.6229], ["Si", 0.1939, 0.8246, 0.9178], ["Si", 0.4343, 0.1342, 0.7444], ["O", 0.1752, 0.8724, 0.2623], ["O", 0.8955, 0.7276, 0.8734], ["O", 0.5267, 0.4183, 0.5151], ["O", 0.6072, 0.8346, 0.3532], ["Si", 0.7351, 0.4076, 0.2899], ["O", 0.2284, 0.6617, 0.4174], ["O", 0.2925, 0.0369, 0.3636], ["O", 0.7705, 0.8891, 0.6439], ["O", 0.1157, 0.0937, 0.5485], ["O", 0.4265, 0.5442, 0.0793], ["O", 0.6565, 0.6989, 0.6675], ["O", 0.4218, 0.764, 0.0442], ["Si", 0.452, 0.3113, 0.5587], ["O", 0.1782, 0.2488, 0.9914], ["O", 0.9285, 0.9424, 0.9573], ["O", 0.0787, 0.681, 0.7185], ["O", 0.9331, 0.0052, 0.7387], ["Si", 0.0933, 0.1538, 0.2263], ["Si", 0.0066, 0.1161, 0.4762], ["Si", 0.529, 0.5056, 0.4066], ["O", 0.6399, 0.1709, 0.4716], ["Si", 0.9598, 0.6412, 0.7831], ["O", 0.6052, 0.4494, 0.3049], ["Si", 0.8005, 0.952, 0.0089], ["Si", 0.7405, 0.5959, 0.6714], ["Si", 0.0982, 0.4053, 0.2535], ["O", 0.8733, 0.6349, 0.077], ["O", 0.3186, 0.669, 0.2195], ["O", 0.6949, 0.6333, 0.952], ["O", 0.1414, 0.2777, 0.2537], ["O", 0.9197, 0.4306, 0.575], ["O", 0.3479, 0.3835, 0.9553], ["Sc", 0.9397, 0.4502, 0.9971], ["O", 0.5148, 0.955, 0.9908], ["O", 0.1942, 0.8654, 0.5213], ["O", 0.364, 0.0708, 0.6526], ["Si", 0.6461, 0.8314, 0.6703], ["O", 0.7186, 0.3035, 0.2007], ["Si", 0.7898, 0.4073, 0.5413], ["O", 0.1344, 0.7709, 0.0324], ["O", 0.2967, 0.9117, 0.9507], ["Sc", 0.8048, 0.1987, 0.0682], ["O", 0.5924, 0.8652, 0.7946], ["O", 0.11, 0.8965, 0.8366], ["O", 0.5835, 0.6288, 0.4192], ["Si", 0.5887, 0.2525, 0.1546], ["Si", 0.5156, 0.8822, 0.4462], ["Si", 0.458, 0.428, 0.0216], ["Sc", 0.2553, 0.0177, 0.5277], ["O", 0.7091, 0.5083, 0.7738], ["O", 0.3977, 0.5172, 0.3711], ["O", 0.0302, 0.4208, 0.3767], ["Si", 0.2147, 0.6609, 0.7271], ["O", 0.3688, 0.9457, 0.165], ["Si", 0.2884, 0.5798, 0.3255], ["Si", 0.8066, 0.7084, 0.9821], ["O", 0.0231, 0.1022, 0.3368], ["O", 0.2394, 0.5288, 0.7243], ["O", 0.5028, 0.0123, 0.4172], ["O", 0.7215, 0.0008, 0.9068], ["O", 0.9871, 0.6669, 0.2605], ["O", 0.5601, 0.8731, 0.575], ["Si", 0.6668, 0.1959, 0.6043], ["Si", 0.687, 0.503, 0.9119], ["O", 0.0318, 0.4329, 0.1395], ["O", 0.7786, 0.3638, 0.4107], ["O", 0.1368, 0.3912, 0.5755], ["O", 0.0062, 0.1625, 0.1178], ["O", 0.9411, 0.2773, 0.9619], ["Si", 0.5907, 0.9741, 0.875], ["O", 0.6401, 0.1931, 0.0438], ["Si", 0.5259, 0.1421, 0.3971], ["O", 0.5481, 0.6788, 0.2045], ["Si", 0.2242, 0.4049, 0.6782], ["O", 0.7736, 0.4298, 0.9823], ["O", 0.7596, 0.6968, 0.2742], ["Si", 0.8366, 0.0078, 0.6429], ["O", 0.8961, 0.04, 0.5196], ["O", 0.7275, 0.5239, 0.5548], ["O", 0.4301, 0.2241, 0.4563], ["O", 0.9756, 0.2442, 0.4999], ["O", 0.2508, 0.7246, 0.8427], ["Si", 0.3985, 0.8964, 0.0395], ["O", 0.1911, 0.0755, 0.1752], ["O", 0.1937, 0.331, 0.7914], ["Si", 0.4335, 0.6651, 0.1334], ["O", 0.2063, 0.4919, 0.266], ["Si", 0.2576, 0.9803, 0.2462], ["O", 0.397, 0.8115, 0.4404], ["O", 0.5262, 0.2302, 0.6565], ["O", 0.3624, 0.2013, 0.8405], ["O", 0.5428, 0.1775, 0.2638], ["O", 0.5596, 0.4508, 0.9287], ["Si", 0.6275, 0.7097, 0.3115], ["Si", 0.2725, 0.2891, 0.8944], ["Si", 0.2751, 0.7651, 0.4992], ["Si", 0.0215, 0.3701, 0.5053], ["O", 0.0594, 0.1036, 0.8896], ["Sc", 0.1312, 0.737, 0.1959], ["O", 0.734, 0.0994, 0.6658], ["O", 0.3434, 0.3529, 0.6279], ["O", 0.8244, 0.4979, 0.239], ["O", 0.5375, 0.075, 0.8039], ["O", 0.7998, 0.0428, 0.108], ["O", 0.7626, 0.8235, 0.0375], ["Si", 0.8655, 0.6275, 0.2194], ["Si", 0.0086, 0.9841, 0.8508], ["O", 0.4949, 0.3423, 0.1221], ["O", 0.8712, 0.6357, 0.6791], ["Si", 0.0496, 0.1985, 0.9853], ["O", 0.2966, 0.7063, 0.6218], ["O", 0.98, 0.5306, 0.8563]]}, "run_times": ["r²SCAN and HSE06 on the channel's crystal in our DFT code (4 atoms): 11 s on 16 vCPUs (Intel Xeon).", "melt, quench and vibrations of the glass with PET-MAD, 6 runs (115 atoms): 929 to 3,135 s each on 4 vCPUs (AMD EPYC, Intel Xeon).", "r²SCAN relaxation of the glass in our DFT code, 6 runs (115 atoms): 183 to 496 s each on 16 vCPUs (AMD EPYC, Intel Xeon).", "levels of the glass in our DFT code, once with HSE06 and twice with dielectric-dependent PBE0, 6 runs (115 atoms): 244 to 432 s each on 16 vCPUs (AMD EPYC, Intel Xeon).", "melt and quench of the insulator on the channel with PET-MAD, 10 runs (298 atoms): 1,289 to 6,623 s each on 16 vCPUs (AMD EPYC).", "r²SCAN relaxation of the stack in our DFT code, 10 runs (388 atoms): 256 to 1,274 s each on 16 vCPUs (AMD EPYC, Intel Xeon)."]}